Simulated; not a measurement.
{"formula": "Nb7Te6", "space_group": "P-1", "property": "Bader charges", "method": {"name": "r²SCAN, with Bader's analysis of the density", "program": "our DFT code", "known_error": "In our tests on over 100 crystals, our DFT code's and VASP's mean charges of an element differed by 0.01 e in the median, and by about 0.3 e at most, in perchlorates, where our DFT code's match a calculation with all the electrons."}, "notes": ["Sites are numbered by element in the order of the structure's list, and are given only where an element's atoms differ by 0.05 e or more.", "A Bader charge is not an oxidation state: in a salt it's usually smaller, and in an alloy it also counts how the atoms share the space.", "Our own script averages the atoms' charges, and gives any maximum of the density on a bond between two like atoms of a non-metal or metalloid to those atoms.", "Electrons between the atoms, as in an electride, count as an atom's unless the density has a maximum there.", "The values leave out spin–orbit coupling."], "structure": {"cell": {"a": 10.487, "b": 10.858, "c": 11.654, "alpha": 110.94, "beta": 90.28, "gamma": 90.09}, "sites": [["Nb", "2i", 0.0647, 0.3702, 0.1953], ["Nb", "2i", 0.0639, 0.3722, 0.8885], ["Nb", "2i", 0.0763, 0.3582, 0.534], ["Nb", "2i", 0.1361, 0.0666, 0.0919], ["Nb", "2i", 0.1419, 0.0679, 0.7923], ["Nb", "2i", 0.1612, 0.0959, 0.4418], ["Nb", "2i", 0.2482, 0.2533, 0.3062], ["Nb", "2i", 0.2479, 0.2537, 0.0074], ["Nb", "2i", 0.2473, 0.2449, 0.6868], ["Nb", "2i", 0.3377, 0.4042, 0.5545], ["Nb", "2i", 0.3525, 0.4245, 0.8939], ["Nb", "2i", 0.4209, 0.146, 0.4605], ["Nb", "2i", 0.4286, 0.1357, 0.8186], ["Nb", "2i", 0.4364, 0.1319, 0.1126], ["Te", "2i", 0.0211, 0.825, 0.3531], ["Te", "2i", 0.0387, 0.8118, 0.0217], ["Te", "2i", 0.0245, 0.8126, 0.694], ["Te", "2i", 0.1819, 0.5293, 0.7643], ["Te", "2i", 0.1845, 0.5315, 0.421], ["Te", "2i", 0.1946, 0.54, 0.1025], ["Te", "2i", 0.3126, 0.9482, 0.903], ["Te", "2i", 0.3173, 0.968, 0.5796], ["Te", "2i", 0.3159, 0.9697, 0.2314], ["Te", "2i", 0.4793, 0.6896, 0.3064], ["Te", "2i", 0.4811, 0.6715, 0.9662], ["Te", "2i", 0.4852, 0.6745, 0.6482]], "relaxed_in": "r²SCAN", "starting_structure": "a calculated one from the Materials Project"}, "values": {"mean_charges_e": {"Nb": 0.73, "Te": -0.85}, "charges_of_unlike_sites_e": {"Nb1": 0.82, "Nb2": 0.81, "Nb3": 0.81, "Nb4": 0.77, "Nb5": 0.76, "Nb6": 0.71, "Nb7": 0.58, "Nb8": 0.5, "Nb9": 0.5, "Nb10": 0.75, "Nb11": 0.79, "Nb12": 0.82, "Nb13": 0.8, "Nb14": 0.81, "Te1": -0.89, "Te2": -0.89, "Te3": -0.87, "Te4": -0.88, "Te5": -0.84, "Te6": -0.81, "Te7": -0.86, "Te8": -0.88, "Te9": -0.88, "Te10": -0.77, "Te11": -0.83, "Te12": -0.85}, "mean_basin_volumes_Å3": {"Nb": 16.5, "Te": 32.4}}, "ground_state": {"method": "r²SCAN", "program": "our DFT code", "energy_above_hull_meV_per_atom": 1, "magnetic_order": "none"}, "run_times": {"this_property": ["Our DFT code, r²SCAN single point with Bader charges (52 atoms, 80 k-points): 5.2 min on 16 vCPUs (Intel Xeon)."]}}